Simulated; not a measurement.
{"formula": "LaYIr", "space_group": "C2/m", "property": "Bader charges", "method": {"name": "r²SCAN, with Bader's analysis of the density", "program": "our DFT code", "known_error": "In our tests on over 100 crystals, our DFT code's and VASP's mean charges of an element differed by 0.01 e in the median, and by about 0.3 e at most, in perchlorates, where our DFT code's match a calculation with all the electrons."}, "notes": ["A Bader charge is not an oxidation state: in a salt it's usually smaller, and in an alloy it also counts how the atoms share the space.", "Our own script averages the atoms' charges, and gives any maximum of the density on a bond between two like atoms of a non-metal or metalloid to those atoms.", "Electrons between the atoms, as in an electride, count as an atom's unless the density has a maximum there.", "The values leave out spin–orbit coupling."], "values": {"mean_charges_e": {"La": 1.11, "Y": 1.45, "Ir": -2.56}, "mean_basin_volumes_Å3": {"La": 26.4, "Y": 16.7, "Ir": 37.5}}, "structure": {"cell": {"a": 6.846, "b": 6.839, "c": 6.902, "beta": 93.76}, "sites": [["La", "4i", 0.2435, 0, 0.3886], ["Y", "4g", 0, 0.2546, 0], ["Ir", "4i", 0.2177, 0, 0.7679]], "relaxed_in": "r²SCAN", "starting_structure": "a calculated one from the Alexandria database"}, "ground_state": {"method": "r²SCAN", "program": "our DFT code", "energy_above_hull_meV_per_atom": 45, "magnetic_order": "none"}, "run_times": {"this_property": ["Our DFT code, r²SCAN single point with Bader charges (6 atoms, 605 k-points): 31 s on 4 vCPUs (AMD EPYC)."]}}